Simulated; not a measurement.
{"material": "amorphous Al₀.₈Dy₀.₂O₁.₅ on GaN", "family": "amorphous insulators on GaN and silicon carbide", "design": {"channel": "GaN", "host": "Al", "guest": "Dy", "share": 0.2, "nitrogen": 0}, "what": "one periodic stack of amorphous Al₀.₈Dy₀.₂O₁.₅ and GaN(0001), with two interfaces", "formula": "Al40Dy10Ga120H18N120O84", "method": "Quenched from the melt with the learned potential PET-MAD, and partly relaxed in r²SCAN (our DFT code) with the channel's inner planes held. The barriers use this stack's line-up, HSE06 edges for the channel, and dielectric-dependent PBE0 edges for the vibrating glass. The channel is two mirrored halves, whose backs are capped with hydrogen and face each other across a gap.", "check_against_measurements": {"summary": "Barriers for holes were compared with 18 photoemission values from three groups, mostly of simple oxides on GaN. A change of insulator within one group's values was 0.63 eV off, against 1.03 eV for predicting no change, but among the metal oxides alone it was hardly better than predicting no change. Barriers for electrons failed the same check (1.6 eV off, no better than no change), and oxynitrides, the interface's own dipole and the other properties are unchecked.", "properties": {"barrier for holes": {"bar": "missed, with an error in a change of 0.63 eV, where 0.5 was allowed and predicting no change gives 1.03", "least_change_taken_as_resolved": "0.65 eV"}}, "failed": {"barrier for electrons": "an error in a change of 1.63 eV, against a bar of 0.50 and 1.60 for predicting no change"}}, "known_limit": "Against 12 measured cases on GaN and SiC, ten of this method's conduction edges were within about 0.8 eV, as often high as low. MgO's was about 3 eV too low, and that of an oxide of Al and Ti 1.5 eV too high. So a change in the barrier for electrons between insulators was no better than predicting none. Where our DFT code holds a lanthanide's 4f shell in the core, it uses pslibrary's PAW files with an added f projector. That projector was set by agreement with VASP, so a repeat in VASP isn't wholly independent.", "caveats": ["The learned potential treated Dy as Y. DFT has Dy with its 4f shell in the core, so the edges leave out any 4f levels.", "By our own rule, a cell is partly crystallised if its cations' strongest Bragg peak is over half a perfect crystal's. Glassy ones have 0.15 to 0.4 of it, and some lie between.", "The hybrid's gaps of these glasses can miss those of real films by about 2 eV either way. Silica's is 9.9 eV against a measured 8.9 (Afanas'ev and Stesmans, 2000), and MgO's barriers on GaN are 2.3 eV for holes and 0.1 for electrons, against a measured 1.2 and 2.8 (Supardan and colleagues, 2019)."], "against_photoemission": "This very pair wasn't compared. In the check's Al₂O₃ on GaN, the insulator's conduction edge over the channel's valence edge is 0.13 eV above the median of 3 series of measurements (whose values span 0.8 eV), and the barrier for holes is within 0.1 eV of the median of 2 series of measurements (whose values span 0.8 eV). This design may miss by another amount.", "quench_ps": 13.8, "partly_crystallised": false, "strongest_bragg_peak_of_the_cations": 0.418, "barriers_ev": {"electrons": 2.234, "holes": 1.439}, "r2scan_gap_at_one_k_point_ev": 2.125, "largest_force_left_ev_angstrom": 0.093, "structure_from_learned_potential": {"lattice_angstrom": [[9.567, 5.524, 0.0], [-9.567, 5.524, 0.0], [0.0, 0.0, 46.426]], "sites_fractional": [["Ga", 0.0035, 0.501, 0.6035], ["Ga", 0.1641, 0.8334, 0.6035], ["Ga", 0.0029, 0.0032, 0.6018], ["Ga", 0.1637, 0.3304, 0.604], ["Ga", 0.3363, 0.6723, 0.605], ["Ga", 0.3394, 0.1714, 0.6047], ["Ga", 0.4974, 0.4951, 0.6035], ["Ga", 0.6643, 0.8305, 0.6045], ["Ga", 0.5016, 0.9985, 0.6048], ["Ga", 0.6611, 0.3264, 0.6049], ["Ga", 0.8301, 0.665, 0.6011], ["Ga", 0.8306, 0.1697, 0.6058], ["N", 0.1687, 0.67, 0.5901], ["N", 0.3334, 0.9998, 0.5922], ["N", 0.1705, 0.168, 0.5895], ["N", 0.3311, 0.5011, 0.5921], ["N", 0.5017, 0.8334, 0.5901], ["N", 0.5009, 0.3333, 0.5892], ["N", 0.6631, 0.6652, 0.5895], ["N", 0.8321, 0.0008, 0.5924], ["N", 0.6654, 0.1638, 0.5898], ["N", 0.832, 0.4965, 0.5918], ["N", 0.9993, 0.8332, 0.5895], ["N", 0.9983, 0.3319, 0.5904], ["Ga", 0.1674, 0.6672, 0.5482], ["Ga", 0.334, 0.0005, 0.5489], ["Ga", 0.168, 0.1674, 0.548], ["Ga", 0.333, 0.5004, 0.549], ["Ga", 0.5002, 0.8334, 0.5484], ["Ga", 0.5003, 0.3332, 0.5479], ["Ga", 0.6655, 0.6666, 0.5479], ["Ga", 0.8324, 0.0004, 0.5489], ["Ga", 0.6667, 0.1663, 0.5484], ["Ga", 0.8327, 0.4984, 0.5486], ["Ga", 0.0005, 0.8335, 0.5475], ["Ga", 0.9994, 0.3325, 0.5484], ["N", 0.0, 0.5, 0.5346], ["N", 0.1667, 0.8333, 0.5346], ["N", 0.0, 0.0, 0.5346], ["N", 0.1667, 0.3333, 0.5346], ["N", 0.3333, 0.6667, 0.5346], ["N", 0.3333, 0.1667, 0.5346], ["N", 0.5, 0.5, 0.5346], ["N", 0.6667, 0.8333, 0.5346], ["N", 0.5, 0.0, 0.5346], ["N", 0.6667, 0.3333, 0.5346], ["N", 0.8333, 0.6667, 0.5346], ["N", 0.8333, 0.1667, 0.5346], ["Ga", 0.0, 0.5, 0.4925], ["Ga", 0.1667, 0.8333, 0.4925], ["Ga", 0.0, 0.0, 0.4925], ["Ga", 0.1667, 0.3333, 0.4925], ["Ga", 0.3333, 0.6667, 0.4925], ["Ga", 0.3333, 0.1667, 0.4925], ["Ga", 0.5, 0.5, 0.4925], ["Ga", 0.6667, 0.8333, 0.4925], ["Ga", 0.5, 0.0, 0.4925], ["Ga", 0.6667, 0.3333, 0.4925], ["Ga", 0.8333, 0.6667, 0.4925], ["Ga", 0.8333, 0.1667, 0.4925], ["N", 0.1667, 0.6667, 0.4787], ["N", 0.3333, 1.0, 0.4787], ["N", 0.1667, 0.1667, 0.4787], ["N", 0.3333, 0.5, 0.4787], ["N", 0.5, 0.8333, 0.4787], ["N", 0.5, 0.3333, 0.4787], ["N", 0.6667, 0.6667, 0.4787], ["N", 0.8333, 1.0, 0.4787], ["N", 0.6667, 0.1667, 0.4787], ["N", 0.8333, 0.5, 0.4787], ["N", 0.0, 0.8333, 0.4787], ["N", 1.0, 0.3333, 0.4787], ["Ga", 0.1667, 0.6667, 0.4365], ["Ga", 0.3333, 1.0, 0.4365], ["Ga", 0.1667, 0.1667, 0.4365], ["Ga", 0.3333, 0.5, 0.4365], ["Ga", 0.5, 0.8333, 0.4365], ["Ga", 0.5, 0.3333, 0.4365], ["Ga", 0.6667, 0.6667, 0.4365], ["Ga", 0.8333, 1.0, 0.4365], ["Ga", 0.6667, 0.1667, 0.4365], ["Ga", 0.8333, 0.5, 0.4365], ["Ga", 0.0, 0.8333, 0.4365], ["Ga", 1.0, 0.3333, 0.4365], ["N", 0.0, 0.5, 0.4227], ["N", 0.1667, 0.8333, 0.4227], ["N", 0.0, 0.0, 0.4227], ["N", 0.1667, 0.3333, 0.4227], ["N", 0.3333, 0.6667, 0.4227], ["N", 0.3333, 0.1667, 0.4227], ["N", 0.5, 0.5, 0.4227], ["N", 0.6667, 0.8333, 0.4227], ["N", 0.5, 0.0, 0.4227], ["N", 0.6667, 0.3333, 0.4227], ["N", 0.8333, 0.6667, 0.4227], ["N", 0.8333, 0.1667, 0.4227], ["Ga", 0.0, 0.5, 0.3806], ["Ga", 0.1667, 0.8333, 0.3806], ["Ga", 0.0, 0.0, 0.3806], ["Ga", 0.1667, 0.3333, 0.3806], ["Ga", 0.3333, 0.6667, 0.3806], ["Ga", 0.3333, 0.1667, 0.3806], ["Ga", 0.5, 0.5, 0.3806], ["Ga", 0.6667, 0.8333, 0.3806], ["Ga", 0.5, 0.0, 0.3806], ["Ga", 0.6667, 0.3333, 0.3806], ["Ga", 0.8333, 0.6667, 0.3806], ["Ga", 0.8333, 0.1667, 0.3806], ["N", 0.1667, 0.6667, 0.3668], ["N", 0.3333, 1.0, 0.3668], ["N", 0.1667, 0.1667, 0.3668], ["N", 0.3333, 0.5, 0.3668], ["N", 0.5, 0.8333, 0.3668], ["N", 0.5, 0.3333, 0.3668], ["N", 0.6667, 0.6667, 0.3668], ["N", 0.8333, 1.0, 0.3668], ["N", 0.6667, 0.1667, 0.3668], ["N", 0.8333, 0.5, 0.3668], ["N", 0.0, 0.8333, 0.3668], ["N", 1.0, 0.3333, 0.3668], ["H", 0.3333, 1.0, 0.3448], ["H", 0.1667, 0.1667, 0.3448], ["H", 0.3333, 0.5, 0.3448], ["H", 0.5, 0.8333, 0.3448], ["H", 0.6667, 0.6667, 0.3448], ["H", 0.6667, 0.1667, 0.3448], ["H", 0.8333, 0.5, 0.3448], ["H", 0.0, 0.8333, 0.3448], ["H", 1.0, 0.3333, 0.3448], ["Ga", 0.0073, 0.5019, 0.9993], ["Ga", 0.1684, 0.8307, 0.0003], ["Ga", 0.0085, 0.9998, 0.0001], ["Ga", 0.1774, 0.3366, 0.9978], ["Ga", 0.3438, 0.674, 0.9995], ["Ga", 0.3404, 0.1689, 0.0012], ["Ga", 0.5053, 0.4995, 0.9976], ["Ga", 0.6776, 0.8388, 0.0002], ["Ga", 0.5076, 0.0034, 0.0028], ["Ga", 0.6727, 0.3331, 0.0005], ["Ga", 0.8383, 0.6651, 0.9997], ["Ga", 0.8434, 0.1726, 0.9993], ["N", 0.1743, 0.6679, 0.0136], ["N", 0.3359, 0.9997, 0.0137], ["N", 0.1748, 0.171, 0.0136], ["N", 0.3421, 0.5044, 0.012], ["N", 0.5074, 0.8366, 0.0147], ["N", 0.5064, 0.3357, 0.0139], ["N", 0.6708, 0.6657, 0.0124], ["N", 0.8442, 0.006, 0.0137], ["N", 0.6753, 0.1699, 0.0143], ["N", 0.8392, 0.4992, 0.0138], ["N", 0.0015, 0.8306, 0.0143], ["N", 0.0129, 0.3389, 0.0132], ["Ga", 0.1676, 0.6666, 0.0557], ["Ga", 0.3331, 0.9997, 0.0561], ["Ga", 0.1674, 0.1678, 0.0557], ["Ga", 0.3345, 0.5003, 0.055], ["Ga", 0.5007, 0.833, 0.0563], ["Ga", 0.5011, 0.3343, 0.0559], ["Ga", 0.6669, 0.6661, 0.0552], ["Ga", 0.8349, 0.0012, 0.0556], ["Ga", 0.6687, 0.1677, 0.0562], ["Ga", 0.8344, 0.5, 0.0558], ["Ga", 0.9997, 0.8329, 0.056], ["Ga", 0.0022, 0.3344, 0.0553], ["N", 0.0, 0.5, 0.0697], ["N", 0.1667, 0.8333, 0.0697], ["N", 0.0, 0.0, 0.0697], ["N", 0.1667, 0.3333, 0.0697], ["N", 0.3333, 0.6667, 0.0697], ["N", 0.3333, 0.1667, 0.0697], ["N", 0.5, 0.5, 0.0697], ["N", 0.6667, 0.8333, 0.0697], ["N", 0.5, 0.0, 0.0697], ["N", 0.6667, 0.3333, 0.0697], ["N", 0.8333, 0.6667, 0.0697], ["N", 0.8333, 0.1667, 0.0697], ["Ga", 0.0, 0.5, 0.1119], ["Ga", 0.1667, 0.8333, 0.1119], ["Ga", 0.0, 0.0, 0.1119], ["Ga", 0.1667, 0.3333, 0.1119], ["Ga", 0.3333, 0.6667, 0.1119], ["Ga", 0.3333, 0.1667, 0.1119], ["Ga", 0.5, 0.5, 0.1119], ["Ga", 0.6667, 0.8333, 0.1119], ["Ga", 0.5, 0.0, 0.1119], ["Ga", 0.6667, 0.3333, 0.1119], ["Ga", 0.8333, 0.6667, 0.1119], ["Ga", 0.8333, 0.1667, 0.1119], ["N", 0.1667, 0.6667, 0.1257], ["N", 0.3333, 1.0, 0.1257], ["N", 0.1667, 0.1667, 0.1257], ["N", 0.3333, 0.5, 0.1257], ["N", 0.5, 0.8333, 0.1257], ["N", 0.5, 0.3333, 0.1257], ["N", 0.6667, 0.6667, 0.1257], ["N", 0.8333, 1.0, 0.1257], ["N", 0.6667, 0.1667, 0.1257], ["N", 0.8333, 0.5, 0.1257], ["N", 0.0, 0.8333, 0.1257], ["N", 1.0, 0.3333, 0.1257], ["Ga", 0.1667, 0.6667, 0.1678], ["Ga", 0.3333, 1.0, 0.1678], ["Ga", 0.1667, 0.1667, 0.1678], ["Ga", 0.3333, 0.5, 0.1678], ["Ga", 0.5, 0.8333, 0.1678], ["Ga", 0.5, 0.3333, 0.1678], ["Ga", 0.6667, 0.6667, 0.1678], ["Ga", 0.8333, 1.0, 0.1678], ["Ga", 0.6667, 0.1667, 0.1678], ["Ga", 0.8333, 0.5, 0.1678], ["Ga", 0.0, 0.8333, 0.1678], ["Ga", 1.0, 0.3333, 0.1678], ["N", 0.0, 0.5, 0.1816], ["N", 0.1667, 0.8333, 0.1816], ["N", 0.0, 0.0, 0.1816], ["N", 0.1667, 0.3333, 0.1816], ["N", 0.3333, 0.6667, 0.1816], ["N", 0.3333, 0.1667, 0.1816], ["N", 0.5, 0.5, 0.1816], ["N", 0.6667, 0.8333, 0.1816], ["N", 0.5, 0.0, 0.1816], ["N", 0.6667, 0.3333, 0.1816], ["N", 0.8333, 0.6667, 0.1816], ["N", 0.8333, 0.1667, 0.1816], ["Ga", 0.0, 0.5, 0.2238], ["Ga", 0.1667, 0.8333, 0.2238], ["Ga", 0.0, 0.0, 0.2238], ["Ga", 0.1667, 0.3333, 0.2238], ["Ga", 0.3333, 0.6667, 0.2238], ["Ga", 0.3333, 0.1667, 0.2238], ["Ga", 0.5, 0.5, 0.2238], ["Ga", 0.6667, 0.8333, 0.2238], ["Ga", 0.5, 0.0, 0.2238], ["Ga", 0.6667, 0.3333, 0.2238], ["Ga", 0.8333, 0.6667, 0.2238], ["Ga", 0.8333, 0.1667, 0.2238], ["N", 0.1667, 0.6667, 0.2376], ["N", 0.3333, 1.0, 0.2376], ["N", 0.1667, 0.1667, 0.2376], ["N", 0.3333, 0.5, 0.2376], ["N", 0.5, 0.8333, 0.2376], ["N", 0.5, 0.3333, 0.2376], ["N", 0.6667, 0.6667, 0.2376], ["N", 0.8333, 1.0, 0.2376], ["N", 0.6667, 0.1667, 0.2376], ["N", 0.8333, 0.5, 0.2376], ["N", 0.0, 0.8333, 0.2376], ["N", 1.0, 0.3333, 0.2376], ["H", 0.3333, 1.0, 0.2595], ["H", 0.1667, 0.1667, 0.2595], ["H", 0.3333, 0.5, 0.2595], ["H", 0.5, 0.8333, 0.2595], ["H", 0.6667, 0.6667, 0.2595], ["H", 0.6667, 0.1667, 0.2595], ["H", 0.8333, 0.5, 0.2595], ["H", 0.0, 0.8333, 0.2595], ["H", 1.0, 0.3333, 0.2595], ["Al", 0.307, 0.9719, 0.8436], ["O", 0.2247, 0.5629, 0.7996], ["O", 0.0169, 0.5248, 0.9594], ["O", 0.5174, 0.0095, 0.9623], ["Al", 0.817, 0.6345, 0.7666], ["Al", 0.6708, 0.4854, 0.9444], ["Al", 0.1993, 0.1304, 0.8808], ["O", 0.5243, 0.4933, 0.6425], ["O", 0.3872, 0.5556, 0.8867], ["Al", 0.1753, 0.1631, 0.6565], ["O", 0.5745, 0.1426, 0.7672], ["O", 0.8087, 0.2231, 0.736], ["O", 0.9192, 0.8419, 0.6903], ["O", 0.6721, 0.5762, 0.6889], ["O", 0.1554, 0.5295, 0.8579], ["Dy", 0.2061, 0.1992, 0.8092], ["O", 0.4255, 0.2462, 0.728], ["Al", 0.3377, 0.6581, 0.8684], ["Al", 0.9836, 0.8333, 0.6556], ["Al", 0.077, 0.6393, 0.8732], ["O", 0.2127, 0.3482, 0.9569], ["O", 0.9676, 0.0422, 0.8161], ["O", 0.0835, 0.9747, 0.7371], ["O", 0.83, 0.717, 0.8675], ["O", 0.732, 0.7087, 0.7443], ["O", 0.9637, 0.2666, 0.8434], ["O", 0.1815, 0.1327, 0.9186], ["O", 0.0401, 0.0081, 0.9615], ["O", 0.0582, 0.5073, 0.7562], ["Al", 0.548, 0.9453, 0.8354], ["O", 0.2179, 0.2851, 0.8622], ["O", 0.5163, 0.6256, 0.7872], ["O", 0.181, 0.6547, 0.6946], ["O", 0.2881, 0.0165, 0.7646], ["Dy", 0.9708, 0.1297, 0.9327], ["O", 0.9325, 0.1111, 0.709], ["O", 0.6503, 0.0036, 0.6873], ["O", 0.5772, 0.1986, 0.9106], ["O", 0.1507, 0.7979, 0.8523], ["O", 0.0204, 0.5825, 0.9096], ["Al", 0.8475, 0.0933, 0.8278], ["O", 0.1783, 0.4084, 0.7015], ["O", 0.1777, 0.7547, 0.7454], ["O", 0.9075, 0.254, 0.7875], ["O", 0.9817, 0.7688, 0.7835], ["Al", 0.2548, 0.1372, 0.7416], ["O", 0.6492, 0.2493, 0.6935], ["O", 0.5444, 0.8972, 0.9119], ["O", 0.0163, 0.8219, 0.9179], ["O", 0.7371, 0.4859, 0.9097], ["Al", 0.2428, 0.6566, 0.7653], ["O", 0.8726, 0.2132, 0.9609], ["O", 0.3419, 0.7206, 0.6443], ["O", 0.41, 0.8201, 0.7716], ["Al", 0.9967, 0.6751, 0.9405], ["O", 0.052, 0.5199, 0.6421], ["O", 0.1857, 0.2267, 0.7623], ["O", 0.3598, 0.1733, 0.96], ["O", 0.324, 0.5909, 0.7421], ["O", 0.3693, 0.7044, 0.9591], ["Al", 0.015, 0.0118, 0.7072], ["O", 0.3372, 0.1953, 0.6441], ["Dy", 0.9845, 0.8525, 0.8292], ["Dy", 0.0064, 0.3468, 0.6714], ["O", 0.7095, 0.9834, 0.8558], ["Al", 0.53, 0.8593, 0.9494], ["Al", 0.7583, 0.0625, 0.7175], ["Al", 0.5026, 0.2608, 0.8862], ["O", 0.8284, 0.6275, 0.9594], ["Al", 0.6579, 0.6494, 0.6564], ["O", 0.4176, 0.4757, 0.8303], ["O", 0.6339, 0.7921, 0.645], ["O", 0.6196, 0.276, 0.6424], ["Al", 0.7696, 0.3462, 0.7209], ["Dy", 0.1956, 0.543, 0.931], ["O", 0.6868, 0.0395, 0.8074], ["Al", 0.4143, 0.4313, 0.8694], ["Dy", 0.551, 0.7501, 0.7485], ["O", 0.4695, 0.7188, 0.6948], ["O", 0.922, 0.6578, 0.7311], ["O", 0.3505, 0.1311, 0.8671], ["Dy", 0.9968, 0.4437, 0.8149], ["O", 0.6995, 0.9748, 0.7501], ["O", 0.7072, 0.4197, 0.7469], ["O", 0.4465, 0.9628, 0.8653], ["Al", 0.5249, 0.8446, 0.6657], ["Al", 0.3943, 0.9071, 0.9002], ["O", 0.4235, 0.9808, 0.8157], ["O", 0.0733, 0.3458, 0.9069], ["Al", 0.4784, 0.1246, 0.9426], ["Al", 0.5397, 0.2843, 0.7588], ["Al", 0.0466, 0.602, 0.7247], ["O", 0.9073, 0.5241, 0.8546], ["O", 0.8273, 0.7015, 0.6404], ["Al", 0.1164, 0.8618, 0.7584], ["O", 0.4429, 0.747, 0.8381], ["Al", 0.095, 0.348, 0.8699], ["Al", 0.7139, 0.9849, 0.8937], ["O", 0.4153, 0.3401, 0.9043], ["O", 0.6746, 0.859, 0.9619], ["Al", 0.1541, 0.9673, 0.9388], ["O", 0.8253, 0.928, 0.9073], ["O", 0.5258, 0.9896, 0.644], ["O", 0.1353, 0.2875, 0.6429], ["O", 0.5073, 0.4643, 0.9567], ["Al", 0.4213, 0.9837, 0.7783], ["O", 0.0371, 0.0006, 0.6416], ["O", 0.2019, 0.0169, 0.8207], ["O", 0.7287, 0.5666, 0.7992], ["Al", 0.3345, 0.3044, 0.9398], ["Al", 0.8037, 0.6895, 0.7123], ["Al", 0.6545, 0.1486, 0.6625], ["O", 0.1775, 0.1304, 0.6928], ["Al", 0.3939, 0.6121, 0.8124], ["Al", 0.7655, 0.536, 0.8721], ["O", 0.4615, 0.3236, 0.7879], ["Al", 0.1758, 0.6813, 0.6577], ["O", 0.5815, 0.4125, 0.8624], ["O", 0.3258, 0.987, 0.9225], ["Dy", 0.825, 0.3297, 0.9262], ["Al", 0.7334, 0.1277, 0.7728], ["Dy", 0.0591, 0.3143, 0.7449], ["O", 0.66, 0.3261, 0.9597], ["Dy", 0.5127, 0.3302, 0.6774], ["Al", 0.5491, 0.4933, 0.8024], ["O", 0.8208, 0.1963, 0.6453], ["O", 0.1387, 0.8183, 0.9612], ["O", 0.2759, 0.7254, 0.8953], ["O", 0.0437, 0.9853, 0.8706], ["O", 0.1215, 0.8009, 0.6454], ["O", 0.9288, 0.4495, 0.7033], ["Al", 0.9163, 0.8528, 0.8929], ["O", 0.8091, 0.1556, 0.9051], ["Al", 0.2979, 0.5892, 0.7052]]}, "structure_after_r2scan": {"lattice_angstrom": [[9.567, 5.524, 0.0], [-9.567, 5.524, 0.0], [0.0, 0.0, 46.426]], "sites_fractional": [["Ga", 0.0005, 0.4999, 0.6039], ["Ga", 0.1608, 0.8324, 0.6041], ["Ga", 0.9995, 0.0015, 0.6016], ["Ga", 0.1607, 0.3299, 0.6042], ["Ga", 0.3332, 0.6717, 0.6055], ["Ga", 0.3363, 0.1705, 0.6047], ["Ga", 0.4946, 0.4938, 0.6038], ["Ga", 0.6611, 0.8294, 0.605], ["Ga", 0.4987, 0.9976, 0.6053], ["Ga", 0.6577, 0.325, 0.6055], ["Ga", 0.8273, 0.6642, 0.6016], ["Ga", 0.8275, 0.1687, 0.6065], ["N", 0.1658, 0.6693, 0.5904], ["N", 0.3305, 0.9986, 0.5923], ["N", 0.1675, 0.1672, 0.5895], ["N", 0.3286, 0.5007, 0.5922], ["N", 0.4989, 0.8326, 0.5903], ["N", 0.4985, 0.3324, 0.5893], ["N", 0.6607, 0.6647, 0.5897], ["N", 0.8289, 0.9999, 0.5924], ["N", 0.6627, 0.163, 0.5901], ["N", 0.8292, 0.4957, 0.592], ["N", 0.9966, 0.8316, 0.5894], ["N", 0.9951, 0.3311, 0.5906], ["Ga", 0.1671, 0.6672, 0.5484], ["Ga", 0.3335, 0.0002, 0.5492], ["Ga", 0.1678, 0.1675, 0.548], ["Ga", 0.3326, 0.5004, 0.5492], ["Ga", 0.4999, 0.8334, 0.5486], ["Ga", 0.5002, 0.3332, 0.5481], ["Ga", 0.6653, 0.6666, 0.5481], ["Ga", 0.8317, 0.0004, 0.5491], ["Ga", 0.6663, 0.1662, 0.5487], ["Ga", 0.8323, 0.4983, 0.5489], ["Ga", 0.0002, 0.8332, 0.5477], ["Ga", 0.9989, 0.3324, 0.5487], ["N", 0.0, 0.5, 0.5346], ["N", 0.1667, 0.8333, 0.5346], ["N", 0.0, 0.0, 0.5346], ["N", 0.1667, 0.3333, 0.5346], ["N", 0.3333, 0.6667, 0.5346], ["N", 0.3333, 0.1667, 0.5346], ["N", 0.5, 0.5, 0.5346], ["N", 0.6667, 0.8333, 0.5346], ["N", 0.5, 0.0, 0.5346], ["N", 0.6667, 0.3333, 0.5346], ["N", 0.8333, 0.6667, 0.5346], ["N", 0.8333, 0.1667, 0.5346], ["Ga", 0.0, 0.5, 0.4925], ["Ga", 0.1667, 0.8333, 0.4925], ["Ga", 0.0, 0.0, 0.4925], ["Ga", 0.1667, 0.3333, 0.4925], ["Ga", 0.3333, 0.6667, 0.4925], ["Ga", 0.3333, 0.1667, 0.4925], ["Ga", 0.5, 0.5, 0.4925], ["Ga", 0.6667, 0.8333, 0.4925], ["Ga", 0.5, 0.0, 0.4925], ["Ga", 0.6667, 0.3333, 0.4925], ["Ga", 0.8333, 0.6667, 0.4925], ["Ga", 0.8333, 0.1667, 0.4925], ["N", 0.1667, 0.6667, 0.4787], ["N", 0.3333, 1.0, 0.4787], ["N", 0.1667, 0.1667, 0.4787], ["N", 0.3333, 0.5, 0.4787], ["N", 0.5, 0.8333, 0.4787], ["N", 0.5, 0.3333, 0.4787], ["N", 0.6667, 0.6667, 0.4787], ["N", 0.8333, 1.0, 0.4787], ["N", 0.6667, 0.1667, 0.4787], ["N", 0.8333, 0.5, 0.4787], ["N", 0.0, 0.8333, 0.4787], ["N", 1.0, 0.3333, 0.4787], ["Ga", 0.1667, 0.6667, 0.4365], ["Ga", 0.3333, 1.0, 0.4365], ["Ga", 0.1667, 0.1667, 0.4365], ["Ga", 0.3333, 0.5, 0.4365], ["Ga", 0.5, 0.8333, 0.4365], ["Ga", 0.5, 0.3333, 0.4365], ["Ga", 0.6667, 0.6667, 0.4365], ["Ga", 0.8333, 1.0, 0.4365], ["Ga", 0.6667, 0.1667, 0.4365], ["Ga", 0.8333, 0.5, 0.4365], ["Ga", 0.0, 0.8333, 0.4365], ["Ga", 1.0, 0.3333, 0.4365], ["N", 0.0, 0.5, 0.4227], ["N", 0.1667, 0.8333, 0.4227], ["N", 0.0, 0.0, 0.4227], ["N", 0.1667, 0.3333, 0.4227], ["N", 0.3333, 0.6667, 0.4227], ["N", 0.3333, 0.1667, 0.4227], ["N", 0.5, 0.5, 0.4227], ["N", 0.6667, 0.8333, 0.4227], ["N", 0.5, 0.0, 0.4227], ["N", 0.6667, 0.3333, 0.4227], ["N", 0.8333, 0.6667, 0.4227], ["N", 0.8333, 0.1667, 0.4227], ["Ga", 0.0, 0.5, 0.3806], ["Ga", 0.1667, 0.8333, 0.3806], ["Ga", 0.0, 0.0, 0.3806], ["Ga", 0.1667, 0.3333, 0.3806], ["Ga", 0.3333, 0.6667, 0.3806], ["Ga", 0.3333, 0.1667, 0.3806], ["Ga", 0.5, 0.5, 0.3806], ["Ga", 0.6667, 0.8333, 0.3806], ["Ga", 0.5, 0.0, 0.3806], ["Ga", 0.6667, 0.3333, 0.3806], ["Ga", 0.8333, 0.6667, 0.3806], ["Ga", 0.8333, 0.1667, 0.3806], ["N", 0.1667, 0.6667, 0.3668], ["N", 0.3333, 1.0, 0.3668], ["N", 0.1667, 0.1667, 0.3668], ["N", 0.3333, 0.5, 0.3668], ["N", 0.5, 0.8333, 0.3668], ["N", 0.5, 0.3333, 0.3668], ["N", 0.6667, 0.6667, 0.3668], ["N", 0.8333, 1.0, 0.3668], ["N", 0.6667, 0.1667, 0.3668], ["N", 0.8333, 0.5, 0.3668], ["N", 0.0, 0.8333, 0.3668], ["N", 1.0, 0.3333, 0.3668], ["H", 0.3333, 1.0, 0.3448], ["H", 0.1667, 0.1667, 0.3448], ["H", 0.3333, 0.5, 0.3448], ["H", 0.5, 0.8333, 0.3448], ["H", 0.6667, 0.6667, 0.3448], ["H", 0.6667, 0.1667, 0.3448], ["H", 0.8333, 0.5, 0.3448], ["H", 0.0, 0.8333, 0.3448], ["H", 1.0, 0.3333, 0.3448], ["Ga", 0.0032, 0.501, 0.9993], ["Ga", 0.1636, 0.8292, 0.0001], ["Ga", 0.0039, 0.9985, 0.0004], ["Ga", 0.1729, 0.3354, 0.9978], ["Ga", 0.3388, 0.6718, 0.9997], ["Ga", 0.3368, 0.1684, 0.0012], ["Ga", 0.5012, 0.4981, 0.9976], ["Ga", 0.6732, 0.8389, 0.0], ["Ga", 0.5033, 0.0027, 0.0028], ["Ga", 0.6695, 0.3325, 0.0004], ["Ga", 0.8343, 0.6639, 0.9996], ["Ga", 0.8393, 0.1721, 0.9994], ["N", 0.1706, 0.6673, 0.0137], ["N", 0.3316, 0.9987, 0.0137], ["N", 0.1714, 0.1702, 0.0136], ["N", 0.3386, 0.503, 0.0122], ["N", 0.5031, 0.8356, 0.0148], ["N", 0.5033, 0.3349, 0.014], ["N", 0.6673, 0.6657, 0.0122], ["N", 0.8401, 0.0053, 0.0138], ["N", 0.6713, 0.1688, 0.0144], ["N", 0.836, 0.4985, 0.0139], ["N", 0.9977, 0.8295, 0.0145], ["N", 0.0094, 0.3382, 0.0133], ["Ga", 0.1671, 0.6666, 0.0556], ["Ga", 0.3323, 0.9995, 0.056], ["Ga", 0.167, 0.1677, 0.0556], ["Ga", 0.334, 0.5001, 0.0549], ["Ga", 0.5002, 0.833, 0.0563], ["Ga", 0.5008, 0.3342, 0.0558], ["Ga", 0.6665, 0.6661, 0.055], ["Ga", 0.8343, 0.0011, 0.0556], ["Ga", 0.6681, 0.1676, 0.0562], ["Ga", 0.834, 0.4999, 0.0557], ["Ga", 0.9992, 0.8326, 0.056], ["Ga", 0.0019, 0.3344, 0.0553], ["N", 0.0, 0.5, 0.0697], ["N", 0.1667, 0.8333, 0.0697], ["N", 0.0, 0.0, 0.0697], ["N", 0.1667, 0.3333, 0.0697], ["N", 0.3333, 0.6667, 0.0697], ["N", 0.3333, 0.1667, 0.0697], ["N", 0.5, 0.5, 0.0697], ["N", 0.6667, 0.8333, 0.0697], ["N", 0.5, 0.0, 0.0697], ["N", 0.6667, 0.3333, 0.0697], ["N", 0.8333, 0.6667, 0.0697], ["N", 0.8333, 0.1667, 0.0697], ["Ga", 0.0, 0.5, 0.1119], ["Ga", 0.1667, 0.8333, 0.1119], ["Ga", 0.0, 0.0, 0.1119], ["Ga", 0.1667, 0.3333, 0.1119], ["Ga", 0.3333, 0.6667, 0.1119], ["Ga", 0.3333, 0.1667, 0.1119], ["Ga", 0.5, 0.5, 0.1119], ["Ga", 0.6667, 0.8333, 0.1119], ["Ga", 0.5, 0.0, 0.1119], ["Ga", 0.6667, 0.3333, 0.1119], ["Ga", 0.8333, 0.6667, 0.1119], ["Ga", 0.8333, 0.1667, 0.1119], ["N", 0.1667, 0.6667, 0.1257], ["N", 0.3333, 1.0, 0.1257], ["N", 0.1667, 0.1667, 0.1257], ["N", 0.3333, 0.5, 0.1257], ["N", 0.5, 0.8333, 0.1257], ["N", 0.5, 0.3333, 0.1257], ["N", 0.6667, 0.6667, 0.1257], ["N", 0.8333, 1.0, 0.1257], ["N", 0.6667, 0.1667, 0.1257], ["N", 0.8333, 0.5, 0.1257], ["N", 0.0, 0.8333, 0.1257], ["N", 1.0, 0.3333, 0.1257], ["Ga", 0.1667, 0.6667, 0.1678], ["Ga", 0.3333, 1.0, 0.1678], ["Ga", 0.1667, 0.1667, 0.1678], ["Ga", 0.3333, 0.5, 0.1678], ["Ga", 0.5, 0.8333, 0.1678], ["Ga", 0.5, 0.3333, 0.1678], ["Ga", 0.6667, 0.6667, 0.1678], ["Ga", 0.8333, 1.0, 0.1678], ["Ga", 0.6667, 0.1667, 0.1678], ["Ga", 0.8333, 0.5, 0.1678], ["Ga", 0.0, 0.8333, 0.1678], ["Ga", 1.0, 0.3333, 0.1678], ["N", 0.0, 0.5, 0.1816], ["N", 0.1667, 0.8333, 0.1816], ["N", 0.0, 0.0, 0.1816], ["N", 0.1667, 0.3333, 0.1816], ["N", 0.3333, 0.6667, 0.1816], ["N", 0.3333, 0.1667, 0.1816], ["N", 0.5, 0.5, 0.1816], ["N", 0.6667, 0.8333, 0.1816], ["N", 0.5, 0.0, 0.1816], ["N", 0.6667, 0.3333, 0.1816], ["N", 0.8333, 0.6667, 0.1816], ["N", 0.8333, 0.1667, 0.1816], ["Ga", 0.0, 0.5, 0.2238], ["Ga", 0.1667, 0.8333, 0.2238], ["Ga", 0.0, 0.0, 0.2238], ["Ga", 0.1667, 0.3333, 0.2238], ["Ga", 0.3333, 0.6667, 0.2238], ["Ga", 0.3333, 0.1667, 0.2238], ["Ga", 0.5, 0.5, 0.2238], ["Ga", 0.6667, 0.8333, 0.2238], ["Ga", 0.5, 0.0, 0.2238], ["Ga", 0.6667, 0.3333, 0.2238], ["Ga", 0.8333, 0.6667, 0.2238], ["Ga", 0.8333, 0.1667, 0.2238], ["N", 0.1667, 0.6667, 0.2376], ["N", 0.3333, 1.0, 0.2376], ["N", 0.1667, 0.1667, 0.2376], ["N", 0.3333, 0.5, 0.2376], ["N", 0.5, 0.8333, 0.2376], ["N", 0.5, 0.3333, 0.2376], ["N", 0.6667, 0.6667, 0.2376], ["N", 0.8333, 1.0, 0.2376], ["N", 0.6667, 0.1667, 0.2376], ["N", 0.8333, 0.5, 0.2376], ["N", 0.0, 0.8333, 0.2376], ["N", 1.0, 0.3333, 0.2376], ["H", 0.3333, 1.0, 0.2595], ["H", 0.1667, 0.1667, 0.2595], ["H", 0.3333, 0.5, 0.2595], ["H", 0.5, 0.8333, 0.2595], ["H", 0.6667, 0.6667, 0.2595], ["H", 0.6667, 0.1667, 0.2595], ["H", 0.8333, 0.5, 0.2595], ["H", 0.0, 0.8333, 0.2595], ["H", 1.0, 0.3333, 0.2595], ["Al", 0.2813, 0.965, 0.8434], ["O", 0.2118, 0.5578, 0.8002], ["O", 0.0112, 0.5228, 0.9595], ["O", 0.5027, 0.0045, 0.9625], ["Al", 0.804, 0.6266, 0.7668], ["Al", 0.6611, 0.4804, 0.9443], ["Al", 0.1789, 0.1224, 0.8811], ["O", 0.5188, 0.492, 0.6427], ["O", 0.3626, 0.5444, 0.8882], ["Al", 0.1683, 0.161, 0.6558], ["O", 0.5638, 0.1395, 0.7679], ["O", 0.7975, 0.2195, 0.7367], ["O", 0.9127, 0.8431, 0.6908], ["O", 0.6643, 0.5743, 0.6893], ["O", 0.1355, 0.5191, 0.858], ["Dy", 0.1395, 0.1728, 0.8128], ["O", 0.4133, 0.2448, 0.7303], ["Al", 0.3181, 0.648, 0.8687], ["Al", 0.9777, 0.8333, 0.6563], ["Al", 0.0574, 0.63, 0.873], ["O", 0.2043, 0.3465, 0.957], ["O", 0.9217, 0.0096, 0.817], ["O", 0.0781, 0.978, 0.7381], ["O", 0.8105, 0.7066, 0.8679], ["O", 0.721, 0.7033, 0.7445], ["O", 0.9518, 0.2522, 0.8428], ["O", 0.1652, 0.1261, 0.9189], ["O", 0.027, 0.003, 0.9618], ["O", 0.046, 0.5045, 0.7572], ["Al", 0.523, 0.9391, 0.8361], ["O", 0.1999, 0.2784, 0.8625], ["O", 0.5052, 0.624, 0.788], ["O", 0.1724, 0.6519, 0.6949], ["O", 0.276, 0.01, 0.7663], ["Dy", 0.9516, 0.1195, 0.9326], ["O", 0.9257, 0.1107, 0.7105], ["O", 0.6429, 0.0026, 0.6881], ["O", 0.5603, 0.1942, 0.9108], ["O", 0.1273, 0.7886, 0.8525], ["O", 0.0035, 0.5731, 0.9096], ["Al", 0.8173, 0.0763, 0.83], ["O", 0.171, 0.4068, 0.7021], ["O", 0.1694, 0.752, 0.7455], ["O", 0.8975, 0.2489, 0.7873], ["O", 0.971, 0.7592, 0.783], ["Al", 0.2482, 0.1383, 0.7469], ["O", 0.6392, 0.2473, 0.6944], ["O", 0.5235, 0.8884, 0.9122], ["O", 0.9998, 0.8151, 0.9177], ["O", 0.725, 0.4808, 0.9097], ["Al", 0.232, 0.6539, 0.7661], ["O", 0.8644, 0.2118, 0.9612], ["O", 0.3357, 0.7191, 0.6447], ["O", 0.3998, 0.8158, 0.7729], ["Al", 0.9847, 0.6691, 0.9403], ["O", 0.0457, 0.5178, 0.6427], ["O", 0.1669, 0.2212, 0.7657], ["O", 0.3507, 0.1713, 0.9601], ["O", 0.3123, 0.5881, 0.7426], ["O", 0.3583, 0.6985, 0.9594], ["Al", 0.0116, 0.0141, 0.7078], ["O", 0.3318, 0.1947, 0.6439], ["Dy", 0.9548, 0.8271, 0.8286], ["Dy", 0.0007, 0.3451, 0.6721], ["O", 0.683, 0.9747, 0.857], ["Al", 0.5159, 0.8548, 0.9496], ["Al", 0.7501, 0.0595, 0.7185], ["Al", 0.4828, 0.2508, 0.8859], ["O", 0.8188, 0.6223, 0.9597], ["Al", 0.6519, 0.6478, 0.6567], ["O", 0.4114, 0.4821, 0.8322], ["O", 0.6279, 0.7906, 0.6454], ["O", 0.615, 0.2756, 0.6431], ["Al", 0.7615, 0.3443, 0.7216], ["Dy", 0.1841, 0.5361, 0.9306], ["O", 0.6667, 0.0386, 0.8086], ["Al", 0.3986, 0.4264, 0.8699], ["Dy", 0.5404, 0.7457, 0.7493], ["O", 0.4617, 0.7171, 0.6954], ["O", 0.914, 0.6565, 0.7305], ["O", 0.3282, 0.1224, 0.8673], ["Dy", 0.9847, 0.4373, 0.8143], ["O", 0.6888, 0.9712, 0.751], ["O", 0.7043, 0.4202, 0.7485], ["O", 0.4235, 0.9573, 0.8657], ["Al", 0.5188, 0.8434, 0.6664], ["Al", 0.3731, 0.8975, 0.9001], ["O", 0.4002, 0.9738, 0.8162], ["O", 0.0521, 0.336, 0.9073], ["Al", 0.4608, 0.1152, 0.942], ["Al", 0.5341, 0.2852, 0.7599], ["Al", 0.0375, 0.5996, 0.7252], ["O", 0.8892, 0.5143, 0.8543], ["O", 0.822, 0.7004, 0.6409], ["Al", 0.1061, 0.8577, 0.7583], ["O", 0.4236, 0.7418, 0.839], ["Al", 0.0771, 0.3397, 0.8704], ["Al", 0.6929, 0.9748, 0.8947], ["O", 0.3989, 0.3336, 0.9042], ["O", 0.6657, 0.8649, 0.9621], ["Al", 0.1366, 0.9596, 0.9385], ["O", 0.8047, 0.9168, 0.9076], ["O", 0.5197, 0.9884, 0.6446], ["O", 0.1302, 0.2879, 0.6429], ["O", 0.4989, 0.4605, 0.957], ["Al", 0.4104, 0.9802, 0.779], ["O", 0.031, 0.9982, 0.6411], ["O", 0.1698, 0.0061, 0.821], ["O", 0.7222, 0.5762, 0.801], ["Al", 0.3218, 0.299, 0.9397], ["Al", 0.7957, 0.6892, 0.7126], ["Al", 0.6482, 0.147, 0.6632], ["O", 0.1676, 0.1276, 0.6915], ["Al", 0.3825, 0.6101, 0.8129], ["Al", 0.7476, 0.5259, 0.8722], ["O", 0.4636, 0.3288, 0.7886], ["Al", 0.1695, 0.6796, 0.6581], ["O", 0.5649, 0.4038, 0.8627], ["O", 0.3077, 0.9786, 0.9228], ["Dy", 0.8149, 0.3261, 0.9262], ["Al", 0.7213, 0.1235, 0.7735], ["Dy", 0.0478, 0.3118, 0.7453], ["O", 0.656, 0.3259, 0.96], ["Dy", 0.503, 0.3268, 0.6777], ["Al", 0.5393, 0.4934, 0.8039], ["O", 0.8146, 0.1932, 0.6459], ["O", 0.1245, 0.8133, 0.9613], ["O", 0.2561, 0.7164, 0.8953], ["O", 0.0224, 0.9794, 0.8705], ["O", 0.1151, 0.7993, 0.6458], ["O", 0.9215, 0.4447, 0.7041], ["Al", 0.898, 0.8448, 0.8927], ["O", 0.7895, 0.145, 0.9059], ["Al", 0.2899, 0.5875, 0.7057]]}, "definitions": "The barrier for holes is the channel's valence edge less the insulator's, and that for electrons is the insulator's conduction edge less the channel's. By our own rule, the glass's valence edge passes over one filled level for every 20 anions, which in oxides usually puts it 0.2 to 0.7 eV under the highest, and with nitrogen can put it further. Its conduction edge passes over up to as many empty levels that are spread over fewer than ten atoms.", "run_times": ["r²SCAN and HSE06 on the channel's crystal in our DFT code (4 atoms): 11 s on 16 vCPUs (Intel Xeon).", "melt, quench and vibrations of the glass with PET-MAD, 6 runs (115 atoms): 1,027 to 2,901 s each on 4 vCPUs (AMD EPYC, Intel Xeon).", "r²SCAN relaxation of the glass in our DFT code, 6 runs (115 atoms): 144 to 357 s each on 16 vCPUs (AMD EPYC, Intel Xeon).", "levels of the glass in our DFT code, once with HSE06 and twice with dielectric-dependent PBE0, 6 runs (115 atoms): 161 to 325 s each on 16 vCPUs (AMD EPYC, Intel Xeon).", "melt and quench of the insulator on the channel with PET-MAD, 10 runs (302 atoms): 867 to 1,705 s each on 16 vCPUs (AMD EPYC, Intel Xeon).", "r²SCAN relaxation of the stack in our DFT code, 10 runs (392 atoms): 361 to 684 s each on 16 vCPUs (AMD EPYC, Intel Xeon)."]}